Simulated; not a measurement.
{"formula": "EuIrGe3", "space_group": "I4mm", "property": "the elastic constants, and the bulk, shear and Young's moduli", "method": {"name": "small strains, starting from the crystal as relaxed in RPBE", "program": "our DFT code", "run_in": "RPBE", "as_run": ["Our DFT code strained the relaxed crystal, in RPBE."], "in_general": "The cell is strained slightly along each independent direction, its atoms are relaxed, and the elastic constants are read from the stresses, in the ground state's own method and magnetic order. The moduli are Hill's means for a dense polycrystal at 0 K. They say how a perfect crystal gives at first, and nothing of when it yields or breaks. Our DFT code, VASP or ABINIT gives the forces and stresses, and our own scripts fit the constants to them. Outside our DFT code they also relax the atoms, and they correct VASP's stress for its cutoff."}, "notes": ["Our DFT code strained the relaxed crystal, in RPBE."], "structure": {"cell": {"a": 4.495, "c": 10.217}, "sites": [["Eu", "2a", 0, 0, 0], ["Ir", "2a", 0, 0, 0.3466], ["Ge", "2a", 0, 0, 0.5832], ["Ge", "4b", 0, 0.5, 0.2422]], "relaxed_in": "RPBE", "starting_structure": "a calculated one from the Materials Project"}, "values": {"bulk_modulus_in_GPa": 85, "shear_modulus_in_GPa": 40, "Young's_modulus_in_GPa": 104}, "notes_on_the_results": {"notes": ["Elastic constants in GPa (atoms relaxed under strains of about 2%, x along a and y in the plane of a and b, averaged over magnetic domains): C₁₁ = 150, C₁₂ = 42.1, C₁₃ = 59.7, C₃₃ = 146, C₄₄ = 35.1, C₆₆ = 38.2.", "A polycrystal, by Hill's mean: bulk modulus 85.3 GPa, shear modulus 40.1 GPa, Young's modulus 104 GPa, Poisson's ratio 0.30."]}, "run_times": {"this_calculation": ["Our DFT code, RPBE relaxation in a fixed cell for the elastic constants, 7 runs (10 atoms, 11×11×11 k-mesh, spin-polarised): from 2.4 min (3 steps) to 14 min (4 steps) on 16 vCPUs, summing to 51 min."]}}